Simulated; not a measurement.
{"series": "recombinative desorption, as the cover of the other sites changes (reaction: Cl* + H* → HCl(g); crystal: Si; face: (001)-2×1; at neighbouring atoms of two dimers in one row (Si–Cl and C–H))", "what_changes": "the cover of the other sites", "about": "These values are gathered from the members' own records, and the series may have further members that aren't given here. A pair of members is compared in the methods that have both. The methods disagree on it if two put it in opposite orders, each by more than any stated margin, and it's otherwise too close to tell if one is within that margin. Signs are counted likewise. A percentage is null where the mean size is within the margin. Agreement between methods doesn't show that they're right.", "quantities": [{"quantity": "the barrier from the lowest earlier minimum on the surface to the saddle, in eV", "methods_and_checks": ["Plane-wave PAW DFT on slabs in the DFT code, with no zero-point terms. A learned potential proposed the structures, r²SCAN+rVV10 converged them, and any other method is a single point on those. This sort of step missed our check against measurements. Against 6 measured barriers to the desorption of H₂ from Si, Ge and diamond, and of HCl and HBr from Ge, with zero-point terms added and the lowest of our mechanisms for each, r²SCAN+rVV10 was off by 0.33 eV on average (15% of their mean size), and too high in 4. On the same structures the error was 0.34 eV (15%) in HSE06-D3(BJ), 0.43 eV (19%) in rev-vdW-DF2, 0.49 eV (21%) in RPBE. Of 8 differences over 0.3 eV between those cases, r²SCAN+rVV10 had the right sign in 8, and was off by 0.63 eV (39%) on average. Most of the references rest on desorption peaks with an assumed prefactor, and are uncertain by about 15%. The largest misses, on diamond, are each for one mechanism. RPBE has no dispersion term, so can put a state that dispersion binds, as it does a large adsorbed molecule, far too high. The methods' agreement is therefore also counted without it."], "members": [{"member": "H", "note": "Its own record lists a doubt. Its saddle is very loose, or another motion's.", "r²SCAN+rVV10": 3.38, "HSE06-D3(BJ)": 3.47, "rev-vdW-DF2": 3.27, "RPBE": 3.29}, {"member": "none", "note": "Its own record lists a doubt. ", "r²SCAN+rVV10": 2.6, "HSE06-D3(BJ)": 2.62, "rev-vdW-DF2": 2.21, "RPBE": 2.37}], "agreement": {"margin": 0.03, "all methods but RPBE": {"on_each_member's_sign": {"agree": 2, "disagree": 0}, "on_each_pair's_order": {"agree": 1, "disagree": 0}}, "all methods": {"on_each_member's_sign": {"agree": 2, "disagree": 0}, "on_each_pair's_order": {"agree": 1, "disagree": 0}}, "HSE06-D3(BJ) against r²SCAN+rVV10": {"on_each_member's_sign": {"agree": 2, "disagree": 0}, "on_each_pair's_order": {"agree": 1, "disagree": 0}, "mean_difference": 0.055, "mean_absolute_difference_as_percent_of_the_mean_size": 1.8, "mean_absolute_difference_in_changes_between_members_as_percent_of_their_mean_size": 9.0}, "rev-vdW-DF2 against r²SCAN+rVV10": {"on_each_member's_sign": {"agree": 2, "disagree": 0}, "on_each_pair's_order": {"agree": 1, "disagree": 0}, "mean_difference": -0.25, "mean_absolute_difference_as_percent_of_the_mean_size": 8.4, "mean_absolute_difference_in_changes_between_members_as_percent_of_their_mean_size": 35.9}, "RPBE against r²SCAN+rVV10": {"on_each_member's_sign": {"agree": 2, "disagree": 0}, "on_each_pair's_order": {"agree": 1, "disagree": 0}, "mean_difference": -0.16, "mean_absolute_difference_as_percent_of_the_mean_size": 5.4, "mean_absolute_difference_in_changes_between_members_as_percent_of_their_mean_size": 17.9}}}, {"quantity": "the largest rise on the whole way from the reactants to the products, any desorption included, in eV", "methods_and_checks": ["Plane-wave PAW DFT on slabs in the DFT code, with no zero-point terms. A learned potential proposed the structures, r²SCAN+rVV10 converged them, and any other method is a single point on those. This sort of step missed our check against measurements. Against 6 measured barriers to the desorption of H₂ from Si, Ge and diamond, and of HCl and HBr from Ge, with zero-point terms added and the lowest of our mechanisms for each, r²SCAN+rVV10 was off by 0.33 eV on average (15% of their mean size), and too high in 4. On the same structures the error was 0.34 eV (15%) in HSE06-D3(BJ), 0.43 eV (19%) in rev-vdW-DF2, 0.49 eV (21%) in RPBE. Of 8 differences over 0.3 eV between those cases, r²SCAN+rVV10 had the right sign in 8, and was off by 0.63 eV (39%) on average. Most of the references rest on desorption peaks with an assumed prefactor, and are uncertain by about 15%. The largest misses, on diamond, are each for one mechanism. RPBE has no dispersion term, so can put a state that dispersion binds, as it does a large adsorbed molecule, far too high. The methods' agreement is therefore also counted without it."], "members": [{"member": "H", "note": "Its own record lists a doubt.", "r²SCAN+rVV10": 3.59, "HSE06-D3(BJ)": 3.72, "rev-vdW-DF2": 3.46, "RPBE": 3.29}, {"member": "none", "note": "Its own record lists a doubt.", "r²SCAN+rVV10": 2.87, "HSE06-D3(BJ)": 2.85, "rev-vdW-DF2": 2.48, "RPBE": 2.37}], "agreement": {"margin": 0.03, "all methods but RPBE": {"on_each_member's_sign": {"agree": 2, "disagree": 0}, "on_each_pair's_order": {"agree": 1, "disagree": 0}}, "all methods": {"on_each_member's_sign": {"agree": 2, "disagree": 0}, "on_each_pair's_order": {"agree": 1, "disagree": 0}}, "HSE06-D3(BJ) against r²SCAN+rVV10": {"on_each_member's_sign": {"agree": 2, "disagree": 0}, "on_each_pair's_order": {"agree": 1, "disagree": 0}, "mean_difference": 0.055, "mean_absolute_difference_as_percent_of_the_mean_size": 2.3, "mean_absolute_difference_in_changes_between_members_as_percent_of_their_mean_size": 20.8}, "rev-vdW-DF2 against r²SCAN+rVV10": {"on_each_member's_sign": {"agree": 2, "disagree": 0}, "on_each_pair's_order": {"agree": 1, "disagree": 0}, "mean_difference": -0.26, "mean_absolute_difference_as_percent_of_the_mean_size": 8.0, "mean_absolute_difference_in_changes_between_members_as_percent_of_their_mean_size": 36.1}, "RPBE against r²SCAN+rVV10": {"on_each_member's_sign": {"agree": 2, "disagree": 0}, "on_each_pair's_order": {"agree": 1, "disagree": 0}, "mean_difference": -0.4, "mean_absolute_difference_as_percent_of_the_mean_size": 12.4, "mean_absolute_difference_in_changes_between_members_as_percent_of_their_mean_size": 27.8}}}, {"quantity": "the reaction energy, in eV", "methods_and_checks": ["Plane-wave PAW DFT on slabs in the DFT code, with no zero-point terms. A learned potential proposed the structures, r²SCAN+rVV10 converged them, and any other method is a single point on those. This sort of step missed our check against measurements. Against 6 measured barriers to the desorption of H₂ from Si, Ge and diamond, and of HCl and HBr from Ge, with zero-point terms added and the lowest of our mechanisms for each, r²SCAN+rVV10 was off by 0.33 eV on average (15% of their mean size), and too high in 4. On the same structures the error was 0.34 eV (15%) in HSE06-D3(BJ), 0.43 eV (19%) in rev-vdW-DF2, 0.49 eV (21%) in RPBE. Of 8 differences over 0.3 eV between those cases, r²SCAN+rVV10 had the right sign in 8, and was off by 0.63 eV (39%) on average. Most of the references rest on desorption peaks with an assumed prefactor, and are uncertain by about 15%. The largest misses, on diamond, are each for one mechanism. RPBE has no dispersion term, so can put a state that dispersion binds, as it does a large adsorbed molecule, far too high. The methods' agreement is therefore also counted without it."], "members": [{"member": "H", "note": "Its own record lists a doubt.", "r²SCAN+rVV10": 3.59, "HSE06-D3(BJ)": 3.72, "rev-vdW-DF2": 3.46, "RPBE": 3.16}, {"member": "none", "note": "Its own record lists a doubt.", "r²SCAN+rVV10": 2.87, "HSE06-D3(BJ)": 2.85, "rev-vdW-DF2": 2.48, "RPBE": 2.21}], "agreement": {"margin": 0.03, "all methods but RPBE": {"on_each_member's_sign": {"agree": 2, "disagree": 0}, "on_each_pair's_order": {"agree": 1, "disagree": 0}}, "all methods": {"on_each_member's_sign": {"agree": 2, "disagree": 0}, "on_each_pair's_order": {"agree": 1, "disagree": 0}}, "HSE06-D3(BJ) against r²SCAN+rVV10": {"on_each_member's_sign": {"agree": 2, "disagree": 0}, "on_each_pair's_order": {"agree": 1, "disagree": 0}, "mean_difference": 0.055, "mean_absolute_difference_as_percent_of_the_mean_size": 2.3, "mean_absolute_difference_in_changes_between_members_as_percent_of_their_mean_size": 20.8}, "rev-vdW-DF2 against r²SCAN+rVV10": {"on_each_member's_sign": {"agree": 2, "disagree": 0}, "on_each_pair's_order": {"agree": 1, "disagree": 0}, "mean_difference": -0.26, "mean_absolute_difference_as_percent_of_the_mean_size": 8.0, "mean_absolute_difference_in_changes_between_members_as_percent_of_their_mean_size": 36.1}, "RPBE against r²SCAN+rVV10": {"on_each_member's_sign": {"agree": 2, "disagree": 0}, "on_each_pair's_order": {"agree": 1, "disagree": 0}, "mean_difference": -0.545, "mean_absolute_difference_as_percent_of_the_mean_size": 16.9, "mean_absolute_difference_in_changes_between_members_as_percent_of_their_mean_size": 31.9}}}]}